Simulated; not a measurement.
{"kind": "the pinning of a ferroelectric domain wall by a point defect", "material": "HfO₂", "phase": "the polar orthorhombic phase (Pca2₁), with its long axis a, its polar and spacer layers of oxygen stacked along b, and its polar axis c. Its non-polar parent is taken as the cubic fluorite", "condition": "on its own relaxed lattice", "wall": "180° wall on (100), with the tetragonal pattern kept and the polar layers in register", "domains": "B is A under the operation (−a,b,−c) about a cation's site of the cubic fluorite. The tetragonal pattern is the oxygen columns' alternating shift along a.", "route": "As the wall moves, each oxygen stays within its own tetrahedron of cations.", "defect": "a proton bound to O, with a charge of +1", "site": "at (0.25, 0.75, 0.25) of the non-polar parent's cell. The oxygen's site has 3 cation neighbours in A and 3 in B", "method": "Plane-wave PAW DFT at 0 K, with no applied field and no zero-point energy, in our DFT code, whose builds are named with the runs below. The main method is r²SCAN+rVV10, on whose forces the structures were relaxed. The periodic cell has 192 sites and two walls, and is 42 Å long. Its vectors are held at the clean cell's, midway through a step. The defect repeats every 7.1 Å along the wall, one to 51 Å², and every energy is for that area. A uniform background balances its charge, with no correction. Its images make a charged sheet, whose field can attract a wall that is more polarisable than a domain. One wall was put at 6 places, 2.6 Å apart. At each, the defect began on its own site, wherever the switching had carried that, and its diffusion wasn't searched. Deep in a domain the defect lies 10.5 Å or more from either wall. Each time DFT relaxed it, the learned potential PET-MAD then relaxed 11 shaken copies, and DFT tried the lowest other forms that it found, and those from the wall's other places, if any. PET-MAD also relaxed up to 12 starts each time with one nearby oxygen moved by about 1 Å. DFT tried up to three low forms from those, and any like forms from the other places, short of a hop, which lowered none of the structures. Switching carries the defect along, and a wall that leaves it behind wasn't calculated. A wall's stated distance leaves out any slide or lean of under a fifth of a step. At its lowest place, the host's moves and any empty site count from a clean cell whose wall lies only about there, which can shift them by 0.1 Å or more. A climbing elastic band joins each place to the next. It began on the clean wall's path, and on another too where PET-MAD found a lower one from other orders of the moving rows. The values in r²SCAN, PBEsol, LDA and HSE06 are single points on the main method's structures, stretched to each one's own lattice, which tend to agree better than separate relaxations would. Our DFT code's energies are on a shifted 2×2×1 k-mesh, at a cutoff of 540 eV (510 in HSE06). Its search for lower electronic states was on for each of those points, which were closed shells, without spin.", "numerical_checks": "For 55 cases in AlN, GaN and ZnO, a cell of 1.5 or 2 times the area, with longer columns, changed 54 bindings by 0.012 eV on average (7% of their mean size, and 0.15 eV at most, though some under 0.04 eV rose by half or more), and one by 0.22 eV, or 46% (GaN's N vacancy with a charge of +3, which took another form in the wider cell). But the barrier through the defect, less the clean wall's, fell in 46 of the 47 that have one, on average by about 100% of its mean size, and in nine enough to change its sign. For three defects in PbTiO₃, at 2.25 times the area, those two changes were 27% and 87%. For six at HfO₂'s Pbca wall, at twice the area, they were 7% and 104%, and for a charged vacancy the second changed sign. At another of HfO₂'s (010) walls three bindings fell by 8 to 38%, most for a charged vacancy that had held the wall partway through a step. So barriers, and such bindings, hold only for the cell that is named. Other walls of fluorites, and the niobates, hadn't been compared so. In 16 cases VASP's bindings on the same structures differed by 4% on average. Three times as many shaken copies changed none of 15 defects in AlN, HfO₂ and PbTiO₃ by over 1 meV, but shakes can miss a lower form altogether. Only fluorites can have had such starts, and the method says if they did. ", "series": ["The 180° wall on (100), with the tetragonal pattern kept and the polar layers in register, moving so that each oxygen stays within its own tetrahedron of cations, in HfO₂, on its own relaxed lattice, with a defect at (0.25, 0.75, 0.25) of the non-polar parent's cell, in a supercell of 192 sites, changing the defect", "The 180° wall on (100), with the tetragonal pattern kept and the polar layers in register, moving so that each oxygen stays within its own tetrahedron of cations, with a proton bound to O, with a charge of +1, at (0.25, 0.75, 0.25) of the non-polar parent's cell, in a supercell of 192 sites, changing the crystal"], "lab_check": "No measured wall energy, barrier or binding energy was found for HfO₂ or ZrO₂, so these values are unchecked. Of the first twelve 180° walls calculated in Hf₀.₅Zr₀.₅O₂, the main method's lowest is the one that is locally Pbca, which is the one that has been imaged (PMC8814215). That is a weak test, since earlier calculations agree. A preprint's line scans find more La at two of HfO₂'s walls than in the domains (arXiv:2603.15041), and our mark, set beforehand, was that La paired with a vacancy binds by over 0.05 eV at more than half of the walls. It does so at four of the six that were calculated, one of them by only 0.07 eV, and the other two give no binding, since the vacancy hops. That too is weak, as it tests only a sign, and our rule for telling a hop was settled after those runs.", "doubts": ["A free wall's step shifts one domain by 0.7 Å against the other. The fixed cell hinders that, which favours places midway through a step.", "Some of these results are doubtful; see the notes after them."], "frame": "The wall lies in the xy plane, with the domain A above it and B below, and a step moves it upwards, so that B grows. From the non-polar parent, A's cations are shifted against its anions towards +x, and B's towards −x, and at a 90° wall both towards +z as well. A row is a line of atoms along x.", "meanings": "The binding energy is how far the lowest of the wall's places lies below the defect deep in the domain that it prefers. It's about zero or negative for a defect that repels the wall. It's counted from the named site, and another may be far lower even in a domain.", "binding_energy_eV": {"r²SCAN+rVV10": 0.007, "r²SCAN": 0.003, "PBEsol": 0.01, "LDA": 0.016, "HSE06": 0.005}, "energy_deep_in_B_less_that_deep_in_A_eV": {"r²SCAN+rVV10": -0.005, "r²SCAN": -0.006, "PBEsol": -0.005, "LDA": -0.004, "HSE06": -0.007}, "clean_wall's_barrier_eV": {"r²SCAN+rVV10": 0.308, "r²SCAN": 0.321, "PBEsol": 0.321, "LDA": 0.316, "HSE06": 0.337}, "agreement": "Every method puts the defect's binding energy to the wall within 0.02 of zero.", "as_the_wall_passes": {"states": ["defect deep in A", "wall 5.3 Å below the proton's anion", "top of band 1", "wall 2.6 Å below the proton's anion", "top of band 2", "wall 0.0 Å below the proton's anion", "top of band 3, after a hop", "wall 2.6 Å above the proton's anion", "top of band 4", "wall 5.2 Å above the proton's anion", "top of band 5", "wall 7.8 Å above the proton's anion", "defect deep in B"], "energies_eV": {"r²SCAN+rVV10": [0.0, 0.027, 0.329, 0.024, 0.348, 0.085, 0.725, 0.032, 0.421, -0.012, 0.289, -0.005, -0.005], "r²SCAN": [0.0, 0.025, 0.336, 0.017, 0.349, 0.096, 0.707, 0.016, 0.427, -0.009, 0.304, -0.005, -0.006], "PBEsol": [0.0, 0.026, 0.34, 0.02, 0.368, 0.054, 0.6, 0.009, 0.422, -0.015, 0.298, -0.006, -0.005], "LDA": [0.0, 0.027, 0.343, 0.028, 0.385, 0.014, 0.577, 0.018, 0.426, -0.02, 0.289, -0.007, -0.004], "HSE06": [0.0, 0.024, 0.349, 0.015, 0.365, 0.105, 0.703, -0.001, 0.431, -0.012, 0.316, -0.007, -0.007]}}, "in_r²SCAN+rVV10": {"clean_wall_energy_mJ_per_m2": 276, "single_domain": {"lattice_Å": {"a": 5.231, "b": 5.018, "c": 5.043}, "change_of_polarisation_as_the_wall_passes_by_Berry_phases_µC_per_cm2": 108.0}, "deep_in_A": {"a proton bound to O": {"distances_to_the_nearest_counter_ions_Å": [0.97, 1.96], "Bader_charge": 0.58}, "furthest_move_of_a_host_atom": "Hf, by 0.15 Å"}, "deep_in_B": {"a proton bound to O": {"distances_to_the_nearest_counter_ions_Å": [0.97, 1.96], "Bader_charge": 0.57}, "furthest_move_of_a_host_atom": "Hf, by 0.15 Å"}, "at_the_lowest_of_the_wall's_places": {"a proton bound to O": {"distances_to_the_nearest_counter_ions_Å": [0.97, 1.95], "Bader_charge": 0.57}, "furthest_move_of_a_host_atom": "Hf, by 0.16 Å"}}, "from_the_last_filled_level_to_the_first_empty_one_on_the_k-mesh_deep_in_A_deep_in_B_and_at_the_lowest_place_eV": {"about": "The charged sheet bends the bands across this cell, which can narrow these by 1 eV or more, and in a squat cell its images can widen them. So they're neither the crystal's gap nor a lone defect's level.", "r²SCAN+rVV10": [4.32, 4.31, 4.18], "HSE06": [5.38, 5.37, 5.25], "with_the_walls_and_no_defect": {"r²SCAN+rVV10": 4.85, "HSE06": 6.02}}, "structure_in_r²SCAN+rVV10": {"about": "The atoms within 3.9 Å of the defect at the lowest of the wall's places, in Å from it.", "atoms": ["H 0.000 0.000 0.000", "O -0.320 -0.550 -0.738", "O -0.968 1.305 1.075", "O -0.518 -1.278 1.723", "Hf -2.333 0.415 -0.265", "O 1.538 1.322 1.313", "Hf 0.280 -2.418 0.145", "O -0.983 1.734 -1.502", "O 2.054 -1.317 0.619", "O 1.542 1.757 -1.314", "Hf 0.323 0.478 -2.641", "Hf 0.282 2.755 0.070", "Hf 0.290 0.339 2.740", "Hf 2.808 0.356 -0.271", "O 2.135 -0.561 -2.032", "O -2.966 -1.301 0.623", "O -2.906 -0.571 -2.000", "O -0.393 -1.262 -3.347", "O -0.976 -3.203 -1.448", "O 1.534 -3.239 -1.312", "O 1.692 -1.030 3.337"]}, "notes_on_the_results": {"doubts": ["In 1 of the 13 states, which are marked below, the proton is hopping between two oxygens. Their energies include that hop, so no binding, barrier or difference between the domains is given that would rest on them.", "The clean barrier in this cell is 12% below that of the same wall in its narrowest cell, for equal areas.", "Band 3 has more humps than its images resolve, so a lower form or path may have been missed."]}, "run_times": ["r²SCAN+rVV10 relaxation of the unit cell in our DFT code, with starts or steps proposed by the learned potential PET-MAD, and its Berry phases (12 atoms): 73 s on 8 vCPUs (AMD EPYC).", "r²SCAN+rVV10 relaxations and elastic bands of a clean wall in our DFT code, with starts or steps proposed by the learned potential PET-MAD (96 atoms): 3,454 s on 8 vCPUs (AMD EPYC).", "r²SCAN+rVV10 single points in our DFT code, with a search for lower electronic states (96 atoms): 697 s on 8 vCPUs (AMD EPYC).", "r²SCAN+rVV10 relaxations and elastic bands of the clean wall in the defect's cell, in our DFT code, with starts or steps proposed by the learned potential PET-MAD (192 atoms): 2,606 s on 32 vCPUs (AMD EPYC).", "r²SCAN+rVV10 relaxations of the defect with the wall at one place, in our DFT code, with starts or steps proposed by the learned potential PET-MAD, 8 runs (193 atoms): 346 to 571 s each on 16 vCPUs (AMD EPYC, Intel Xeon).", "r²SCAN+rVV10 relaxations in our DFT code, where the defect's forms at the wall's places differed, from each other's: 5 s on 16 vCPUs (AMD EPYC).", "a search by the learned potential PET-MAD for forms of the defect with one anion moved far, and r²SCAN+rVV10 relaxations in our DFT code of any low ones, 8 runs: 120 to 231 s each on 16 vCPUs (AMD EPYC, Intel Xeon).", "r²SCAN+rVV10 elastic bands of one step of the wall, in our DFT code, with starts or steps proposed by the learned potential PET-MAD, 5 runs (193 atoms): 1,177 to 10,222 s each on 16 vCPUs (AMD EPYC, Intel Xeon).", "r²SCAN+rVV10 single points in our DFT code, with a search for lower electronic states, 2 runs (192 to 193 atoms): 1,169 to 3,141 s each on 16 vCPUs (AMD EPYC, Intel Xeon).", "r²SCAN relaxation of the unit cell in our DFT code, with starts or steps proposed by the learned potential PET-MAD, and its Berry phases (12 atoms): 61 s on 8 vCPUs (AMD EPYC).", "r²SCAN single points in our DFT code, with a search for lower electronic states, 2 runs (192 to 193 atoms): 1,146 to 4,636 s each on 16 vCPUs (AMD EPYC, Intel Xeon).", "PBEsol relaxation of the unit cell in our DFT code, with starts or steps proposed by the learned potential PET-MAD, and its Berry phases (12 atoms): 63 s on 8 vCPUs (AMD EPYC).", "PBEsol single points in our DFT code, with a search for lower electronic states, 2 runs (192 to 193 atoms): 296 to 934 s each on 16 vCPUs (AMD EPYC).", "LDA relaxation of the unit cell in our DFT code, with starts or steps proposed by the learned potential PET-MAD, and its Berry phases (12 atoms): 55 s on 8 vCPUs (AMD EPYC).", "LDA single points in our DFT code, with a search for lower electronic states, 2 runs (192 to 193 atoms): 282 to 995 s each on 16 vCPUs (AMD EPYC, Intel Xeon 6975P-C).", "HSE06 relaxation of the unit cell in our DFT code, with starts or steps proposed by the learned potential PET-MAD (12 atoms): 63 s on 8 vCPUs (AMD EPYC).", "HSE06 single points in our DFT code, with a search for lower electronic states, 2 runs (192 to 193 atoms): 195 to 353 s each on one H100."]}